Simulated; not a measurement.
{"formula": "Cr2O3", "space_group": "R-3c", "property": "the elastic constants, and the bulk, shear and Young's moduli", "method": {"name": "small strains, starting from the crystal as relaxed in PBE", "program": "our DFT code", "run_in": "PBE", "as_run": ["Our DFT code strained the relaxed crystal, in PBE."], "in_general": "The cell is strained slightly along each independent direction, its atoms are relaxed, and the elastic constants are read from the stresses, in the ground state's own method and magnetic order. The moduli are Hill's means for a dense polycrystal at 0 K. They say how a perfect crystal gives at first, and nothing of when it yields or breaks. Our DFT code, VASP or ABINIT gives the forces and stresses, and our own scripts fit the constants to them. Outside our DFT code they also relax the atoms, and they correct VASP's stress for its cutoff."}, "notes": ["Our DFT code strained the relaxed crystal, in PBE."], "values": {"bulk_modulus_in_GPa": 207, "shear_modulus_in_GPa": 100, "Young's_modulus_in_GPa": 257}, "structure": {"cell": {"a": 4.938, "c": 13.807}, "sites": [["Cr", "12c", 0, 0, 0.1547], ["O", "18e", 0.3115, 0, 0.25]], "relaxed_in": "PBE", "starting_structure": "a measured one from the Crystallography Open Database"}, "notes_on_the_results": {"notes": ["Elastic constants in GPa (atoms relaxed under strains of about 1%, x along a and y in the plane of a and b): C₁₁ = 308, C₁₂ = 129, C₁₃ = 169, C₃₃ = 324, C₄₄ = 141, C₁₄ = −27.7.", "A polycrystal, by Hill's mean: bulk modulus 207 GPa, shear modulus 99.6 GPa, Young's modulus 257 GPa, Poisson's ratio 0.29."]}, "run_times": {"this_calculation": ["Our DFT code, PBE relaxation in a fixed cell for the elastic constants, 4 runs (10 atoms, 6×6×6 k-mesh, spin-polarised): from 22 s to 79 s (both of those: 5 steps) on 16 vCPUs (Intel Xeon), summing to 3.8 min.", "Our DFT code, PBE relaxation in a fixed cell for the elastic constants (10 atoms, 6×6×6 k-mesh, spin-polarised, 3 steps): 29 s on 4 vCPUs (Intel Xeon).", "Together these used 63 vCPU-minutes."]}}